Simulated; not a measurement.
{"formula": "NiPd5Cu2", "space_group": "Pbam", "property": "electric field gradients and quadrupole couplings", "method": {"name": "r²SCAN", "program": "our DFT code", "known_error": "In our tests on 74 crystals, none a known magnet or with a U, 83 quadrupole couplings lay typically 10% from the measured ones, but small ones can be far off, and in four salts with nearly degenerate d orbitals Fe's Mössbauer splittings were mostly 1.6 to 3 times too large."}, "notes": ["The gradients are for atoms at rest. Vzz is the tensor's principal value of largest size. A coupling is the size of eQVzz/h, for the isotope's tabulated quadrupole moment Q (Stone, IAEA, INDC(NDS)-0833, 2021). A site's number counts its element's sites in the structure's order.", "The gradient at Ni is less sure than the known error says. In our repeats of gradients over 0.3 × 10²¹ V/m² that passed our other checks, our DFT code's and VASP's sizes differed by over a quarter at 17 of 48 sites of Ni and 12 of 44 of Ir, against 4% of all others.", "The gradients are those of the magnetic state, whose order, uneven filling of the orbitals or slight distortion can give a site a gradient or an asymmetry that the structure's symmetry forbids. Where it makes a site's atoms differ, the largest is given. An NQR line leaves out the hyperfine field of that order, which would split it.", "The remaining notes are on the crystal's structure and ground state.", "r²SCAN can give a metal moments that are too large, or that the real one lacks, and can choose the wrong order."], "caution": "Some of these results are doubtful; see the notes after them.", "values": {"sites": {"Ni": {"Vzz_1e21_V_per_m2": 2.43, "asymmetry": 0.91, "isotope": "61Ni", "quadrupole_coupling_size_MHz": 9.51, "highest_NQR_line_MHz": 5.37}, "Pd1": {"Vzz_1e21_V_per_m2": 1.41, "asymmetry": 0.08, "isotope": "105Pd", "quadrupole_coupling_size_MHz": 22.4, "highest_NQR_line_MHz": 6.72}, "Pd2": {"Vzz_1e21_V_per_m2": 1.2, "asymmetry": 0.29, "isotope": "105Pd", "quadrupole_coupling_size_MHz": 19.2, "highest_NQR_line_MHz": 5.66}, "Pd3": {"Vzz_1e21_V_per_m2": -1.42, "asymmetry": 0.22, "isotope": "105Pd", "quadrupole_coupling_size_MHz": 22.7, "highest_NQR_line_MHz": 6.75}, "Cu": {"Vzz_1e21_V_per_m2": -0.67, "asymmetry": 0.58, "Vzz_axis": "at 46° to its shortest bond (to Pd)", "isotope": "63Cu", "quadrupole_coupling_size_MHz": 3.55, "highest_NQR_line_MHz": 1.87}}}, "structure": {"cell": {"a": 5.333, "b": 10.58, "c": 3.883}, "sites": [["Ni", "2a", 0, 0, 0], ["Pd", "2c", 0, 0.5, 0], ["Pd", "4g", 0.0404, 0.2427, 0], ["Pd", "4h", 0.216, 0.8842, 0.5], ["Cu", "4h", 0.2188, 0.6292, 0.5]], "relaxed_in": "r²SCAN", "starting_structure": "a calculated one from the Alexandria database"}, "ground_state": {"method": "r²SCAN", "program": "our DFT code", "energy_above_hull_meV_per_atom": 18, "magnetic_order": "ferromagnetic"}, "notes_on_the_results": {"notes": ["By Löwdin's projections, Cu's d orbitals hold 9.77 electrons, and dxy + dx²−y² − (dxz + dyz)/2 − dz² is 0.00, with z along the axis of Vzz. These counts move charge from anions to cations, so they compare only between sites with like neighbours, and to about 0.03 electron. A positive imbalance makes Vzz more positive, but uneven p orbitals, which aren't counted, often outweigh it.", "The gradient at Pd1, Pd2 and Pd3 is what is left of large parts that cancel. In our repeats of gradients over 0.3 × 10²¹ V/m² that passed our other checks, our DFT code's and VASP's sizes differed by over a quarter at 3 of 36 sites of Pd and 12 of 55 of Pt.", "At Ni, Pd1, Pd2 and Pd3, a coarser mesh of k-points may change the gradient by up to a quarter, or by 0.04 × 10²¹ V/m² where it is small.", "Where the asymmetry is near 1, Vzz's sign and axis say little."]}, "run_times": {"this_property": ["Our DFT code, r²SCAN single point with electric field gradients, 2 runs (16 atoms, spin-polarised): 2.6 min (420 k-points) and 4.8 min (864 k-points) on 16 vCPUs (Intel Xeon).", "Our DFT code, r²SCAN single point (16 atoms, 440 k-points, spin-polarised): 2.9 min on 16 vCPUs (Intel Xeon).", "Together these used 2.7 vCPU-hours."]}}